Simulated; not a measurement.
{"formula": "NaAgAl2S4", "space_group": "I-42m", "property": "orbital make-up of the electronic states", "method": {"name": "r²SCAN, with Löwdin's projections of the states", "program": "our DFT code", "known_error": "In our tests on 61 crystals, our DFT code and VASP agreed within 0.05 eV on a centre and 1 point on a share nine times in ten, but another choice of orbitals often changes a share by 10 to 60% of itself, and typically moves a centre by 0.1 eV, or by 0.3 for an early metal's d and 0.7 for a metal's p."}, "notes": ["Our DFT code projects the states on free atoms' orbitals, made orthogonal by Löwdin's method, and our own script averages over energy, so counts and shares are approximate.", "A shell's centre is the mean energy of the middle 80% of its filled states, over all its element's atoms, and its marks are the means around their 10% and 90% points. Its count includes its share of the bonds, so a formally empty shell has one too.", "Energies are from the valence-band top, and states are counted down to −12 eV, or −17 for Al 3p and S 3p. A shell may have gaps between its marks, so its centre is a mean and needn't be a level. Weight in a distant band can pull a mark far out, and the centre too.", "The shares of the highest filled and the lowest empty state are means over any states that are degenerate with them. Those within 0.3 eV can differ, since a flatter band nearby can outweigh that state.", "The remaining notes are on the crystal's structure and ground state.", "r²SCAN puts Cu's and Ag's filled d levels too high, so such a compound's gap is typically 0.6 to 1.1 eV too narrow, and can close."], "caution": "Some of these results are doubtful; see the notes after them.", "values": {"filled_shells": {"Ag 4d": {"electrons_per_atom": 9.9, "centre_eV": -2.76, "lower_mark_eV": -3.9, "upper_mark_eV": -1.1}, "Al 3p": {"electrons_per_atom": 1.6, "centre_eV": null, "lower_mark_eV": null, "upper_mark_eV": -2.1}, "S 3p": {"electrons_per_atom": 4.9, "centre_eV": -2.58, "lower_mark_eV": -4.9, "upper_mark_eV": -0.4}}, "shares_within_0.3_eV_of_the_valence_band_top_percent": {"S 3p": 79, "Ag 4d": 17, "Al 3p": 1, "the rest": 3}, "shares_within_0.3_eV_of_the_conduction_band_bottom_percent": {"S 3p": 6, "Ag 4d": 1, "Al 3p": 1, "the rest": 92}, "shares_of_the_highest_filled_state_percent": {"S 3p": 81, "Ag 4d": 16, "the rest": 3}, "shares_of_the_lowest_empty_state_percent": {"S 3p": 3, "Ag 4d": 1, "the rest": 96}}, "structure": {"cell": {"a": 5.258, "c": 12.646}, "sites": [["Na", "2a", 0, 0, 0], ["Ag", "2b", 0, 0, 0.5], ["Al", "4d", 0, 0.5, 0.25], ["S", "8i", 0.2436, 0.2436, 0.3536]], "relaxed_in": "r²SCAN", "starting_structure": "a calculated one from the Alexandria database"}, "ground_state": {"method": "r²SCAN", "program": "our DFT code", "energy_above_hull_meV_per_atom": 53, "magnetic_order": "none"}, "notes_on_the_results": {"notes": ["Part of Al 3p lies far down, among the s bands, which pull its lower mark down to −12.6 eV, and can pull its centre too, which comes out at −6.41 eV, so neither is given as a value.", "The rest of the states lies in shells that aren't named, such as most elements' outer s, or in no orbital, as between the atoms. At the conduction-band bottom it is so large that the named shells are a poor description. Most metals' empty p shells aren't projected on, so their neighbours' counts and shares take in part of that weight."]}, "run_times": {"this_property": ["Our DFT code, r²SCAN single point with density of states (8 atoms, 5×5×5 k-mesh, 12×12×12 k-mesh for the density of states): 10 s on 16 vCPUs (AMD EPYC)."]}}